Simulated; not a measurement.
{"formula": "Sn(SO3)2", "space_group": "P2_1/c", "property": "Seebeck coefficient against doping and temperature", "of": {"carriers": "holes"}, "method": {"name": "Boltzmann equation at a constant relaxation time, on HSE06's bands with spin–orbit coupling, as our own script fitted them to its levels and r²SCAN's", "program": "The DFT code and BoltzTraP2 26.3.1", "known_error": "In our only tests with gaps over 1 eV in r²SCAN, on three oxides and TiCoSb, whose gaps reach 2.2 eV, it fell short of all 14 measured coefficients, typically by a third. Our checks add no k-points between the lines that a note describes, so a value can occasionally be off by several times what they show, above all where many bands cross near an edge, as in a supercell."}, "notes": ["Each mass is that of one parabolic band with as many holes and the same conductivity or Seebeck coefficient.", "The values without an axis are for grains of all orientations side by side. In so low a symmetry the axes are the conductivity's principal ones, which are found anew at each doping and temperature.", "While one sign of carrier conducts, the coefficient depends on how the relaxation time changes with energy, and not on its length. The second set of values has scattering in proportion to the density of states, which in doped crystals missed measurements by more, nearly always falling short, and sometimes had the wrong sign.", "The highest power factor is sought among the dopings of 10¹⁷ to 10²¹ per cm³ that give the coefficient the carriers' own sign, and leave the Fermi level within 0.5 eV of the gap.", "Doping only moves the Fermi level in the static crystal's bands, which is crude at 10²¹ per cm³. Phonon drag and polarons are left out, and whether the crystal can be so doped or so heated isn't calculated.", "The remaining notes are on the crystal's structure and ground state.", "The gap in r²SCAN is typically 20 to 30% too narrow, by our tests."], "values": {"net_doping_per_cm3": [1e+18, 1e+19, 1e+20, 1e+21], "seebeck_coefficient_microvolt_per_K": {"300 K": [605, 407, 216, 71], "600 K": [693, 495, 299, 120], "900 K": [741, 543, 345, 157]}, "seebeck_coefficient_with_scattering_by_density_of_states_microvolt_per_K": {"300 K": [558, 361, 172, 39], "600 K": [641, 443, 247, 71], "900 K": [687, 488, 291, 102]}, "seebeck_coefficient_by_axis_microvolt_per_K": {"best conducting": {"300 K": [604, 406, 216, 72], "600 K": [696, 497, 302, 126], "900 K": [746, 548, 351, 164]}, "second": {"300 K": [599, 401, 210, 66], "600 K": [684, 486, 290, 110], "900 K": [728, 530, 333, 143]}, "third": {"300 K": [616, 418, 226, 76], "600 K": [701, 502, 306, 120], "900 K": [746, 548, 350, 160]}}, "conductivity_over_relaxation_time_1e18_per_ohm_m_s": {"300 K": [0.012, 0.12, 1.2, 11], "600 K": [0.011, 0.11, 1.1, 9.5], "900 K": [0.0091, 0.091, 0.89, 7.9]}, "conductivity_over_relaxation_time_by_axis_1e18_per_ohm_m_s": {"best conducting": {"300 K": [0.015, 0.15, 1.5, 13], "600 K": [0.013, 0.13, 1.3, 12], "900 K": [0.012, 0.12, 1.1, 10]}, "second": {"300 K": [0.012, 0.12, 1.2, 9.8], "600 K": [0.01, 0.1, 1.0, 8.5], "900 K": [0.0083, 0.082, 0.81, 6.8]}, "third": {"300 K": [0.0086, 0.086, 0.87, 8.8], "600 K": [0.0085, 0.085, 0.84, 7.8], "900 K": [0.0074, 0.073, 0.73, 6.5]}}, "fermi_level_below_the_valence_band_top_eV": {"300 K": [-0.12, -0.06, 0.01, 0.14], "600 K": [-0.29, -0.17, -0.05, 0.12], "900 K": [-0.49, -0.31, -0.13, 0.08]}, "conductivity_mass_in_electron_masses": {"300 K": [2.4, 2.4, 2.4, 2.7], "600 K": [2.6, 2.6, 2.7, 3.0], "900 K": [3.1, 3.1, 3.1, 3.6]}, "seebeck_mass_in_electron_masses": {"300 K": [2.4, 2.4, 2.4, 2.4], "600 K": [2.3, 2.3, 2.3, 2.2], "900 K": [2.3, 2.3, 2.3, 2.2]}, "highest_power_factor_over_relaxation_time_1e10_W_per_m_K2_s": {"300 K": 6.3, "600 K": 15, "900 K": 20}, "doping_at_that_power_factor_per_cm3": {"300 K": 3e+20, "600 K": 6e+20, "900 K": 8e+20}, "seebeck_coefficient_at_that_power_factor_microvolt_per_K": {"300 K": 138, "600 K": 161, "900 K": 175}, "gap_of_these_bands_eV": 4.38}, "structure": {"cell": {"a": 4.734, "b": 8.421, "c": 7.083, "beta": 114}, "sites": [["Sn", "2a", 0, 0, 0], ["S", "4e", 0.3432, 0.1589, 0.7092], ["O", "4e", 0.0859, 0.0769, 0.7522], ["O", "4e", 0.2746, 0.1619, 0.2107], ["O", "4e", 0.3693, 0.6511, 0.581]], "relaxed_in": "r²SCAN", "starting_structure": "a guess, made by putting other elements into another crystal's structure, and relaxing or resizing it with learned potentials"}, "ground_state": {"method": "r²SCAN", "program": "dft", "energy_above_hull_meV_per_atom": 53, "magnetic_order": "none"}, "notes_on_the_results": {"notes": ["The bands are r²SCAN's, corrected by a fit to HSE06's own levels at 39 k-points. Near the edges the fit misses a point that is left out of it by about 2 meV, on average.", "The bands have a gap of 4.38 eV, against a gap of 3.39 eV in r²SCAN with spin–orbit coupling.", "Within 0.3 eV of their top, the valence bands have maxima at Γ (one valley).", "The sums count the calculated bands' states within 1.2 eV of the band edges, with BoltzTraP2's limit on the Fermi function's argument (fd._FD_XMAX) set to 60. For the second set, our script finds the mean squared velocity at each energy in bins of 0.005 meV, on up to eight randomly shifted k-meshes.", "BoltzTraP2 interpolated the bands from 957 k-points that symmetry leaves distinct, and misses further points near the edges by about 1 meV. The crystal's lattice planes lie up to 8.4 Å apart, so each k-point near a band edge was put on a line of 12 across the zone, at right angles to those planes. As a check, the sums were repeated with lines of half as many, and with a Fourier series that is smoother from one line to the next, each time with other random shifts. That changes the given tables of Seebeck coefficients and conductivities by 5% or less, with a coefficient's size taken as at least 86 μV/K and at most 500."]}, "run_times": {"this_property": ["r²SCAN+SOC single point with band energies, 6 runs (18 atoms, 40 k-points): from 15 s (bands at 9 k-points) to 69 s (bands at 113 k-points) on 16 vCPUs (Intel Xeon), summing to 4.0 min.", "Gaussian-process model of a hybrid's correction to the bands, 3 runs: 2 s each on 4 vCPUs (AMD EPYC), summing to 6 s.", "HSE06+SOC single point with band energies, 2 runs (18 atoms, 20 k-points, light settings): 83 s (bands at 12 k-points) and 4.7 min (bands at 18 k-points) on 16 vCPUs (Intel Xeon).", "r²SCAN+SOC single point with band energies, 5 runs (18 atoms, 40 k-points): from 41 s to 2.8 min (both of those: bands at 125 k-points) on 16 vCPUs (Intel Xeon), summing to 10 min.", "BoltzTraP2, band interpolation and Boltzmann transport, 3 runs (18 atoms, 7 bands): from 13 s (701 irreducible k-points) to 15 s (957 irreducible k-points) on 4 vCPUs (AMD EPYC), summing to 42 s.", "BoltzTraP2, band interpolation and search for valleys (18 atoms, 7 bands, 339 irreducible k-points): 3 s on 4 vCPUs (AMD EPYC).", "Together these used 5.4 vCPU-hours."]}}